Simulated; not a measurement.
{"formula": "Mg8PdSn2", "space_group": "Immm", "property": "relaxed structure and formation energy", "method": {"name": "r²SCAN", "program": "dft", "known_error": "On alloys and other crystals with few anions or none in our tests, it missed measured formation enthalpies by 0.05 eV per atom and volumes by 1.5% on average. Its competing phases and elements may have used any of our builds. Put on one zero, their energies agreed within 0.13 meV per atom in nine of ten, but about one magnetic run in fifty ended in another state."}, "notes": ["The values with spin–orbit coupling rest on a further run, with no atom moved. All the others leave it out.", "The hull is built from a list of measured and predicted phases of these elements, in the same method. Most of those were relaxed by a learned potential and then loosely by DFT, which in a few left the potential's cell as it was.", "In our tests the cohesive energies of 22 transition metals missed by 0.4 eV per atom on average, and a compound carries its elements' errors in proportion.", "The states at the Fermi level are averaged over about 0.1 eV.", "A label such as Mg1 counts that element's sites, in the structure's order.", "The formation energy is relative to hcp Mg, fcc Pd (ferromagnetic in r²SCAN, unlike the real metal; the moments lower that metal by about 10 meV per Pd atom) and grey Sn.", "r²SCAN puts grey tin, the reference for Sn, about 0.1 eV per atom too far below white tin, the metal (against the real difference in Mehl et al., arXiv:2010.07168). So a metal's formation energy can be about 0.1 eV too high for each Sn atom, as our fit to measured intermetallics also finds, with a wide scatter. That changes its energy above the hull only where elemental Sn is a competing phase."], "structure": {"cell": {"a": 4.881, "b": 6.751, "c": 14.408}, "sites": [["Mg", "4g", 0, 0.2299, 0], ["Mg", "4i", 0, 0, 0.18], ["Mg", "8l", 0, 0.2441, 0.3651], ["Pd", "2b", 0, 0.5, 0.5], ["Sn", "4j", 0.5, 0, 0.3209]], "relaxed_in": "r²SCAN", "before_relaxation": {"source": "a calculated one from the Alexandria database", "space_group": "C2/m", "cell": {"a": 16.076, "b": 4.828, "c": 6.825, "beta": 113.13}, "sites": [["Mg", "4i", 0.1093, 0, 0.4059], ["Mg", "4i", 0.1481, 0, 0.9148], ["Mg", "4i", 0.3169, 0, 0.77], ["Mg", "4i", 0.4862, 0, 0.2098], ["Pd", "2a", 0, 0, 0], ["Sn", "4i", 0.3195, 0, 0.322]]}}, "values": {"formation_energy_eV_per_atom": -0.229, "energy_above_hull_meV_per_atom": 70, "cohesive_energy_eV_per_atom": 2.44, "band_gap_eV": 0.0, "states_at_fermi_level_per_eV_per_atom": 0.29, "unenhanced_sommerfeld_coefficient_mJ_per_K2_per_mol_of_atoms": 0.69, "density_g_per_cm3": 3.77, "volume_Å3_per_atom": 21.58, "magnetic_order": "none", "formation_energy_with_spin_orbit_eV_per_atom": -0.228, "band_gap_with_spin_orbit_eV": 0.0, "states_at_fermi_level_with_spin_orbit_per_eV_per_atom": 0.29, "dimensions_of_bonding": 3, "is_polar": false, "nearest_neighbours_Å": {"Mg–Pd": 2.6, "Mg–Sn": 3.01, "Mg–Mg": 3.02}, "neighbours": {"Mg1": "2 Pd at 2.89 Å, 8 Mg (7 at 3.02 to 3.12 and 1 at 3.65 Å) and 2 Sn at 3.16 Å", "Mg2": "8 Mg (2 at 3.02, 4 at 3.06 and 2 at 3.14 Å) and 4 Sn (2 at 3.17 and 2 at 3.38 Å)", "Mg3": "1 Pd at 2.60 Å, 3 Sn (2 at 3.01 and 1 at 3.19 Å) and 6 Mg at 3.06 to 3.30 Å", "Pd": "8 Mg (4 at 2.60 and 4 at 2.89 Å) [cube]", "Sn": "12 Mg at 3.01 to 3.38 Å [anticuboctahedron]"}, "lowest_mixture_of_other_formulas": [{"formula": "Mg2Sn", "space_group": "Fm-3m", "share_of_atoms": 0.545, "formation_energy_eV_per_atom": -0.26, "structure_is_from": "the Materials Project"}, {"formula": "Mg26Pd7", "space_group": "Fm-3", "share_of_atoms": 0.429, "formation_energy_eV_per_atom": -0.366, "structure_is_by_analogy": true}, {"formula": "Mg", "share_of_atoms": 0.026}], "energy_above_that_mixture_meV_per_atom": 70}, "notes_on_the_results": {"notes": ["DFT reaches this structure both by itself and after a learned potential has taken the relaxation's first steps. No distortion of lower symmetry was looked for, except any that an order of spins or orbitals brings, so the crystal may be unstable against one.", "The crystal's relaxation began in space group C2/m with 11 atoms in the primitive cell, and ended within 0.03 Å of the higher symmetry of space group Immm.", "Another structure of this formula, one from Alexandria in space group C2/m, lies 5 meV per atom above the crystal, which counts as a tie, and has nearly the same volume.", "No moments survive from a start with parallel spins."]}, "run_times": {"relaxation_and_ground_state": ["r²SCAN single point, 3 runs (11 atoms): from 11 s (144 k-points, light settings) to 16 s (48 k-points, spin-polarised) on 4 vCPUs (AMD EPYC), summing to 42 s.", "r²SCAN single point (11 atoms, 144 k-points, spin-polarised, light settings): 10 s on 16 vCPUs (AMD EPYC).", "r²SCAN relaxation, 4 runs (11 atoms): from 11 s (64 k-points, 8 steps) to 20 s (384 k-points, 4 steps) on 16 vCPUs (AMD EPYC), summing to 63 s.", "r²SCAN single point with band energies (11 atoms, 192 k-points, bands at 298 k-points): 16 s on 16 vCPUs (AMD EPYC).", "r²SCAN single point with density of states (11 atoms, 72 k-points, 576-point k-mesh for the density of states): 10 s on 16 vCPUs (AMD EPYC).", "r²SCAN+SOC single point with density of states (11 atoms, 72 k-points, 576-point k-mesh for the density of states): 27 s on 16 vCPUs (AMD EPYC).", "Together these used 36 vCPU-minutes."]}}